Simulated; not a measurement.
{"formula": "SrCaZrTiO6", "space_group": "F-43m", "property": "spin–orbit splittings at the band edges", "method": {"name": "r²SCAN with spin–orbit coupling", "program": "dft", "known_error": "In our tests on 11 semiconductors with no atom heavier than tellurium, r²SCAN's split-off energies were typically 5% under the measured ones (in Carrier and Wei, arXiv:cond-mat/0403409), while its gaps are usually too narrow, and its spin splittings have had only one test against measurement (Sakano et al., arXiv:1205.3005)."}, "notes": ["The bands, and so the gap, were made self-consistent with spin–orbit coupling, with no atom moved.", "The remaining notes are on the crystal's structure and ground state.", "The gap in r²SCAN is typically 20 to 30% too narrow, by our tests."], "structure": {"cell": {"a": 8.005}, "sites": [["Sr", "4a", 0, 0, 0], ["Ca", "4b", 0.5, 0.5, 0.5], ["Zr", "4c", 0.25, 0.25, 0.25], ["Ti", "4d", 0.75, 0.75, 0.75], ["O", "24g", 0.5074, 0.25, 0.25]], "relaxed_in": "r²SCAN", "starting_structure": "a calculated one from the Materials Project"}, "values": {"r²SCAN_gap_without_the_coupling_eV": 2.94, "r²SCAN_gap_with_the_coupling_eV": 2.92, "valence_top_at": "Γ", "conduction_bottom_at": "Γ", "valence_split_off_energy_eV": 0.018, "valence_spin_splitting_meV": 0, "conduction_split_off_energy_eV": 0.04, "conduction_spin_splitting_meV": 0}, "ground_state": {"method": "r²SCAN", "program": "dft", "energy_above_hull_meV_per_atom": 86, "magnetic_order": "none"}, "notes_on_the_results": {"notes": ["Without the coupling, the valence edge at Γ is a threefold level. With it, the edge there is fourfold, counting spins, and a twofold level lies 18 meV lower, which is the split-off energy.", "Without the coupling, the conduction edge at Γ is a threefold level. With it, the edge there is fourfold, counting spins, and a twofold level lies 40 meV higher, which is the split-off energy.", "Spins at the valence edge: the band's two branches lie within 1 meV of each other. At Γ the level is fourfold, or nearly, so no one linear coefficient describes it.", "Spins at the conduction edge: the band's two branches lie within 1 meV of each other. At Γ the level is fourfold, or nearly, so no one linear coefficient describes it."]}, "run_times": {"this_property": ["r²SCAN+SOC single point with band energies (10 atoms, 4×4×4 k-mesh, with a search for the band edges over many further k-points): 10 s on 16 vCPUs (AMD EPYC)."]}}